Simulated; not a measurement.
{"formula": "CaRu2B2", "space_group": "C2/c", "property": "optical response and colour of a metal", "method": {"name": "r²SCAN", "program": "dft", "known_error": "In our tests on 21 metals, its reflectance near 633 nm missed the measured one by 4 percentage points in the median, but by 19 to 28 in copper, TiN and AuAl₂, and in an earlier test by 38 in VN."}, "notes": ["The spectrum is that of independent particles, without local fields or spin–orbit coupling. The free electrons' damping isn't calculated, but taken as 0.1 eV. The transitions between bands are smeared by 0.1 eV, and their lifetimes, which would smooth peaks and dips, are left out.", "A reflectance is a flat surface's at normal incidence, and the colour is that of its mirror reflection in daylight. They and ε are means over polarisations. The film is free-standing and has that mean ε, and the sunlight is AM1.5G. The sphere is far smaller than the wavelength, and a value for a range is a mean over photon energy.", "The lowest plasmon is taken as the first energy at which ε₁ rises through zero with an ε₂ under 2, or under 5 if that zero is sharp. The strongest peak of energy loss can lie far higher. Over 8 eV ε₁ often grazes zero, so the plasmon can be many eV wide, and another zero could have counted. Its energy hasn't been tested against measurement."], "caution": "The crystal's structure or ground state is in some doubt; see the notes after the results.", "values": {"unscreened_plasma_energy_of_free_electrons_eV": 2.39, "least_unscreened_plasma_energy_over_polarisations_eV": 2.07, "polarisation_of_plasmon_and_onset": "in the direction in which the crystal conducts best", "lowest_plasmon_eV": 13.5, "interband_onset_eV": null, "reflectance_percent": {"450 nm": 45, "550 nm": 45, "633 nm": 45, "650 nm": 45}, "permittivity_at_633_nm": {"ε1": 5.4, "ε2": 15}, "interband_ε2": {"0.5 eV": 64, "0.75 eV": 34, "1 eV": 23, "1.25 eV": 19, "1.5 eV": 18, "2 eV": 15, "3 eV": 13, "5 eV": 8.0}, "colour_CIELAB": {"L*": 73, "a*": 1, "b*": 0, "C*": 1}, "sunlight_absorbed_by_an_opaque_piece_percent": 50, "daylight_through_a_10_nm_film_percent": 30, "width_of_hyperbolic_range_eV": 0.0, "absorption_of_a_small_sphere_in_water_um2_per_um3": {"400 to 700 nm": 15, "700 to 1350 nm": 6.6}, "mean_interband_ε2_from_800_to_2500_nm": 28}, "structure": {"cell": {"a": 5.873, "b": 9.815, "c": 5.697, "beta": 120.96}, "sites": [["Ca", "4e", 0, 0.1044, 0.25], ["Ru", "8f", 0.1087, 0.3598, 0.028], ["B", "4e", 0, 0.4851, 0.25], ["B", "4e", 0, 0.8172, 0.25]], "relaxed_in": "r²SCAN", "starting_structure": "a calculated one from the Alexandria database"}, "ground_state": {"method": "r²SCAN", "program": "dft", "energy_above_hull_meV_per_atom": 10, "magnetic_order": "none"}, "notes_on_the_results": {"notes": ["The free electrons' plasma energy is 2.39 eV (2.8 perpendicular to the ab plane, 2.2 along a and 2.1 along b). The plasmon is given for light polarised in the direction in which the crystal conducts best. That polarisation's ε₁ first rises through zero at 1.33 eV, but with an ε₂ of 12 that is too damped to count as a plasmon. The lowest zero that is sharp, or has little loss, is the plasmon at 13.50 eV.", "For light polarised in the direction in which the crystal conducts best, the ε₂ of the transitions between bands is already over 1 at 0.3 eV, the lowest energy that is looked at, so no onset is given. A clear window, in which it stays under 1 just above the plasmon, is looked for only where the plasmon lies under 5 eV.", "At 633 nm, depending on the polarisation, the reflectance runs from 43 to 47%, a contrast of 4 points.", "The absorption of a small sphere of it in water has no strong, clear peak between 0.5 and 5 eV, but rises to 54 μm² per μm³ by 5 eV. The sphere's plasmon needs ε₁ near −3.5 and a small ε₂.", "From 6.48 eV to 7.85 eV, ε₁ is negative for one polarisation and positive for another, and that is the widest of several such stretches. But to count as hyperbolic it has to be larger in size than ε₂ in both, and no such range is 0.05 eV wide. Within that stretch it comes nearest at 7.58 eV, where ε is −0.70 + 6.3i along b and 0.70 + 6.5i at 3° from c.", "The remaining notes are on the crystal's structure and ground state.", "The crystal lies 10 meV per atom above another structure of this formula, one from Alexandria in space group I4/mmm."]}, "run_times": {"this_property": ["r²SCAN single point with independent-particle optics (10 atoms, 8×8×8 k-mesh, 123 bands, k·p interpolation between the k-points): 52 s on 16 vCPUs (AMD EPYC)."]}}